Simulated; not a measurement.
{"formula": "K2ZnH4", "space_group": "Pnma", "property": "electronic permittivity and Born charges", "method": {"name": "HSE06 perturbation theory, with the ions held, on the structure from r²SCAN", "program": "dft", "known_error": "In our tests of HSE06 on 19 crystals without moments, the electronic permittivity was typically 2% from the measured one, and at worst 35% too low."}, "notes": ["The indices and the reflectance, at normal incidence, hold well below the gap and above the vibrations, and the polarisability is by Clausius and Mossotti's relation. A single permittivity is a mean over directions, and the single index and the reflectance follow from the mean electronic permittivity. The principal indices are listed lowest first, and the birefringence is their spread.", "Tensors have x along a and y in the plane of a and b, and a Born tensor is that of the atom at its site's listed position, with a row for each direction of the field. An element's sites are numbered in the structure's order.", "The structure's stability wasn't tested in HSE06.", "The remaining notes are on the crystal's structure and ground state.", "The gap in r²SCAN is typically 20 to 30% too narrow, by our tests."], "structure": {"cell": {"a": 7.74, "b": 5.769, "c": 10.156}, "sites": [["K", "4c", 0.0159, 0.25, 0.186], ["K", "4c", 0.3411, 0.25, 0.9064], ["Zn", "4c", 0.2621, 0.25, 0.5813], ["H", "4c", 0.194, 0.25, 0.4276], ["H", "4c", 0.4729, 0.25, 0.5906], ["H", "8d", 0.1842, 0.0181, 0.6534]], "relaxed_in": "r²SCAN", "starting_structure": "a calculated one from the Materials Project"}, "values": {"electronic_permittivity": 2.85, "refractive_index": 1.69, "principal_refractive_indices": [1.685, 1.69, 1.691], "birefringence": 0.006, "reflectance_below_the_gap": 0.066, "electronic_polarisability_Å3_per_formula_unit": 10.3, "electronic_permittivity_tensor": [[2.86, 0, 0], [0, 2.86, 0], [0, 0, 2.84]], "born_charges_e": [{"site": "K1", "mean": 1.08, "tensor": [[1.01, 0, 0.01], [0, 1.12, 0], [0.01, 0, 1.1]]}, {"site": "K2", "mean": 1.1, "tensor": [[1.15, 0, 0], [0, 1.06, 0], [0.01, 0, 1.1]]}, {"site": "Zn", "mean": 0.84, "tensor": [[0.88, 0, 0.01], [0, 0.83, 0], [0, 0, 0.8]]}, {"site": "H1", "mean": -0.76, "tensor": [[-0.65, 0, -0.14], [0, -0.61, 0], [-0.13, 0, -1.02]]}, {"site": "H2", "mean": -0.75, "tensor": [[-1.05, 0, 0.01], [0, -0.6, 0], [-0.01, 0, -0.6]]}, {"site": "H3", "mean": -0.75, "tensor": [[-0.67, -0.12, 0.08], [-0.14, -0.9, 0.17], [0.05, 0.16, -0.68]]}]}, "ground_state": {"method": "r²SCAN", "program": "dft", "energy_above_hull_meV_per_atom": 0, "magnetic_order": "none"}, "run_times": {"this_property": ["HSE06 single point (28 atoms, 8 k-points): 16 s on 16 vCPUs (AMD EPYC).", "HSE06 DFPT permittivity and Born charges with their ground state (28 atoms, 8 k-points, further k-points of its own for the field's response): 60 s on 16 vCPUs (AMD EPYC).", "Together these used 20 vCPU-minutes."]}}